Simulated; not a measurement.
{"formula": "C13H9Cu2IN4", "space_group": "P2_1/m", "property": "electric field gradients and quadrupole couplings", "method": {"name": "r²SCAN+rVV10", "program": "dft", "known_error": "In our tests on 74 crystals, 83 quadrupole couplings of various elements lay typically 10% from the measured ones, and within 25% four times in five, though small ones can be far off."}, "notes": ["The gradients are for atoms at rest. Vzz is the tensor's principal value of largest size. A coupling is the size of eQVzz/h, for the isotope's tabulated quadrupole moment Q (Stone, IAEA, INDC(NDS)-0833, 2021). A site's number counts its element's sites in the structure's order.", "Spin–orbit coupling is left out, which can move the gradients at and beside I. In our tests it moved some heavy elements' by next to nothing, and Bi's in Bi₂Se₃ by over half.", "Our tests had no ²H, and no ¹⁴N in a molecule. Where water or a CH₃, NH₃ or NH₄ group turns, a measured coupling is an average, and can be far smaller.", "The remaining notes are on the crystal's structure and ground state.", "r²SCAN binds monovalent Cu in halides too weakly against divalent Cu and the metal, by 0.3 to 0.5 eV for each Cu atom in our tests against measurement. So it makes the real CuCl, CuBr and CuI unstable, and halides with less Cu too stable.", "r²SCAN+rVV10 puts Cu's and Ag's filled d levels too high, so such a compound's gap is typically 0.6 to 1.1 eV too narrow, and can close."], "caution": "Some of these results are doubtful; see the notes after them.", "values": {"sites": {"Cu": {"Vzz_1e21_V_per_m2": 11.6, "asymmetry": 0.98, "isotope": "63Cu", "quadrupole_coupling_size_MHz": 61.6, "highest_NQR_line_MHz": 35.4}, "C1": {"Vzz_1e21_V_per_m2": 1.8, "asymmetry": 0.29}, "C2": {"Vzz_1e21_V_per_m2": -2.4, "asymmetry": 0.95}, "C3": {"Vzz_1e21_V_per_m2": 3.02, "asymmetry": 0.05}, "C4": {"Vzz_1e21_V_per_m2": -1.65, "asymmetry": 0.27}, "C5": {"Vzz_1e21_V_per_m2": 3.45, "asymmetry": 0.12}, "C6": {"Vzz_1e21_V_per_m2": 2.74, "asymmetry": 0.3}, "C7": {"Vzz_1e21_V_per_m2": -2.84, "asymmetry": 0.97}, "N1": {"Vzz_1e21_V_per_m2": 6.53, "asymmetry": 0.43, "isotope": "14N", "quadrupole_coupling_size_MHz": 3.23, "highest_NQR_line_MHz": 2.77}, "N2": {"Vzz_1e21_V_per_m2": -5.94, "asymmetry": 0.16, "isotope": "14N", "quadrupole_coupling_size_MHz": 2.94, "highest_NQR_line_MHz": 2.32}, "H1": {"Vzz_1e21_V_per_m2": 2.89, "asymmetry": 0.09, "isotope": "2H", "quadrupole_coupling_size_MHz": 0.2, "highest_NQR_line_MHz": 0.154}, "H2": {"Vzz_1e21_V_per_m2": 2.77, "asymmetry": 0.09, "isotope": "2H", "quadrupole_coupling_size_MHz": 0.192, "highest_NQR_line_MHz": 0.148}, "H3": {"Vzz_1e21_V_per_m2": 2.85, "asymmetry": 0.05, "isotope": "2H", "quadrupole_coupling_size_MHz": 0.197, "highest_NQR_line_MHz": 0.15}, "H4": {"Vzz_1e21_V_per_m2": 2.77, "asymmetry": 0.06, "isotope": "2H", "quadrupole_coupling_size_MHz": 0.191, "highest_NQR_line_MHz": 0.147}, "H5": {"Vzz_1e21_V_per_m2": 2.77, "asymmetry": 0.08, "isotope": "2H", "quadrupole_coupling_size_MHz": 0.191, "highest_NQR_line_MHz": 0.147}, "I": {"Vzz_1e21_V_per_m2": -16.5, "asymmetry": 0.88, "isotope": "127I", "quadrupole_coupling_size_MHz": 274, "highest_NQR_line_MHz": 74.0}}}, "structure": {"cell": {"a": 5.416, "b": 15.337, "c": 7.422, "beta": 89.76}, "sites": [["Cu", "4f", 0.0501, 0.1496, 0.1096], ["C", "2e", 0.5088, 0.25, 0.7839], ["C", "4f", 0.2456, 0.5215, 0.1512], ["C", "4f", 0.3299, 0.5255, 0.6835], ["C", "4f", 0.3622, 0.678, 0.1525], ["C", "4f", 0.3681, 0.0619, 0.7211], ["C", "4f", 0.413, 0.5871, 0.193], ["C", "4f", 0.4943, 0.0867, 0.2675], ["N", "4f", 0.17, 0.7058, 0.0502], ["N", "4f", 0.2837, 0.0636, 0.1847], ["H", "2e", 0.3524, 0.25, 0.6946], ["H", "4f", 0.0715, 0.5388, 0.089], ["H", "4f", 0.1659, 0.5477, 0.6139], ["H", "4f", 0.2324, 0.1105, 0.6826], ["H", "4f", 0.4812, 0.6554, 0.7037], ["I", "2e", 0.0045, 0.25, 0.4127]], "relaxed_in": "r²SCAN+rVV10", "starting_structure": "a measured one from the Crystallography Open Database"}, "ground_state": {"method": "r²SCAN+rVV10", "program": "dft", "energy_above_hull_meV_per_atom": 230, "magnetic_order": "none"}, "notes_on_the_results": {"notes": ["By Löwdin's projections, Cu's d orbitals hold 9.72 electrons, and dxy + dx²−y² − (dxz + dyz)/2 − dz² is −0.08, with z along the axis of Vzz. These counts move charge from anions to cations, so they compare only between sites with like neighbours, and to about 0.03 electron. A positive imbalance makes Vzz more positive, but uneven p orbitals, which aren't counted, often outweigh it.", "Where the asymmetry is near 1, Vzz's sign and axis say little.", "The remaining notes are on the crystal's structure and ground state.", "Its volume ends 6% smaller than in the measured structure from which it began. The calculation leaves out thermal and zero-point expansion."]}, "run_times": {"this_property": ["r²SCAN+rVV10 single point with electric field gradients (58 atoms, 64 k-points): 18 s on 16 vCPUs (AMD EPYC).", "r²SCAN+rVV10 single point (58 atoms, 64 k-points): 45 s on 16 vCPUs (AMD EPYC).", "Together these used 17 vCPU-minutes."]}}